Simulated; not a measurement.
{"formula": "YCu2ScO2Se2", "space_group": "P4mm", "property": "large polarons", "method": {"name": "r²SCAN, by Fröhlich's model and Feynman's solution of it, from the band masses, the Born charges and the vibrations at Γ", "program": "dft", "known_error": "In our tests on six simple semiconductors and halides, the electrons' coupling lay within 20% of the value that follows from measurements in five (listed by Devreese, arXiv:cond-mat/0004497) and was half of it in CuCl (whose measured phonon we took from memory), and holes, edges of d or f bands and compounds of Pb, Bi or Po weren't tested."}, "notes": ["Spin–orbit coupling is left out. Where an edge is made of the levels of Se, other than s levels, it can change that carrier's mass severalfold, and the other values change with the mass.", "Masses are in electron masses, at the polar phonons' energy from each band edge, and α is the Fröhlich coupling. The model leaves out short-range forces, which can trap a carrier whatever its α.", "The remaining notes are on the crystal's structure and ground state.", "r²SCAN puts Cu's and Ag's filled d levels too high, so such a compound's gap is typically 0.6 to 1.1 eV too narrow, and can close."], "caution": "Some of these results are doubtful; see the notes after them.", "structure": {"cell": {"a": 3.777, "c": 8.738}, "sites": [["Y", "1a", 0, 0, 0], ["Cu", "2c", 0.5, 0, 0.3764], ["Sc", "1b", 0.5, 0.5, 0.7583], ["O", "2c", 0.5, 0, 0.8634], ["Se", "1a", 0, 0, 0.5595], ["Se", "1b", 0.5, 0.5, 0.1841]], "relaxed_in": "r²SCAN", "starting_structure": "a calculated one from the Open Quantum Materials Database"}, "values": {"electron_frohlich_coupling": 2.9, "electron_polaron_binding_meV": 99, "electron_polaron_mass_m_e": 3.1, "hole_frohlich_coupling": 2.16, "hole_polaron_binding_meV": 74, "hole_polaron_mass_m_e": null, "mean_longitudinal_polar_phonon_meV": 33}, "ground_state": {"method": "r²SCAN", "program": "dft", "energy_above_hull_meV_per_atom": 52, "magnetic_order": "none"}, "notes_on_the_results": {"notes": ["ε∞ is 7.84 and ε₀ is 28.4, and 1/ε∞ − 1/ε₀, as a mean over directions, is 0.0910. The longitudinal polar modes that screen most lie between 15 and 70 meV. One mean stands for them only roughly.", "Electrons, at M: the conductivity mass is 1.4, and α uses ⟨√m⟩² = 2.1. Summed over the polar modes, α is 2.90, and with a mean phonon of 33 meV the length √(ħ/2mω) is 7.5 Å. The polaron is bound by 98.5 meV, and its mass is 3.1. With the band's anisotropy, the coupling adds to the polaron's mass, to first order, as α = 3.73 would in a round band. By direction and band, the masses run from about 0.66 to 4.4 or more, so one mass stands for them only roughly. The band is no ellipsoid, and by a rough estimate its warping could change the polaron's mass by a tenth to a fifth.", "Holes, at Γ: the conductivity mass is 0.73, and α uses ⟨√m⟩² = 1.2, over 2 bands. Summed over the polar modes, α is 2.16, and with a mean phonon of 33 meV the length √(ħ/2mω) is 9.7 Å. The polaron is bound by 74.2 meV, and its mass is 1.2. With the band's anisotropy, the coupling adds to the polaron's mass, to first order, as α = 2.69 would in a round band. The bands' mixing, which is left out, would make the polaron heavier. By direction and band, the masses run from about 0.25 to 14 or more, so one mass stands for them only roughly. The band is no ellipsoid, and by a rough estimate its warping could change the polaron's mass by over a fifth. So the polaron's mass counts as no value. Another valley at R, 0.15 eV further from the gap, is left out.", "Each band within 0.12 eV of an edge is calculated out to 0.4 Å⁻¹ from it, and interpolated smoothly between the calculated directions. The conductivity mass is from the carriers' mean squared speed in those bands, by Boltzmann's weights. Their kT is set to two fifths of the phonons' energy, so that a parabolic band's current would be carried at that energy.", "For the coupling and the range of masses, a band is taken as a parabola in each direction, which understates α and the polaron's mass where it flattens further out. Where it doesn't reach the phonons' energy, the parabola is fitted where it comes nearest to that, and is rough. In the coupling, a split-off band counts by its Boltzmann factor at 300 K, or is left out if it's over 0.04 eV away and flat in some direction. A polaron's mass is the conductivity mass times the factor that Feynman's whole solution gives for the ellipsoid that best fits its band.", "In this method a strain lowers the structure's energy, so it is mechanically unstable, and these values are for it undistorted.", "With so narrow a calculated gap, ε∞ and a light band's mass can be far off, and the polarons' values with them."]}, "run_times": {"this_property": ["r²SCAN DFPT Γ-point phonons, permittivity and Born charges with their ground state (8 atoms, 147 k-points, further k-points of its own for the field's response): 36 s on 16 vCPUs (AMD EPYC).", "r²SCAN DFPT Γ-point phonons with their ground state (8 atoms, 486 k-points): 30 s on 16 vCPUs (AMD EPYC).", "r²SCAN single point with band energies, 5 runs (8 atoms, 72 k-points): from 6 s (bands at 4 k-points) to 17 s (bands at 49 k-points) on 4 vCPUs (AMD EPYC), summing to 57 s.", "r²SCAN single point with band energies (8 atoms, 72 k-points, bands at 169 k-points): 40 s on 4 vCPUs (Intel Xeon).", "Together these used 24 vCPU-minutes."]}}